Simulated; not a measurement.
{"compound": "Ni(C14H23)2", "formula": "C28H46Ni", "g_per_mol": 441.4, "ligands_with_charges_guessed_from_their_bond_lengths": {"C14H23": "CC(C)c1cc(C(C)C)c(C(C)C)[cH-]1, bound by 5 C"}, "crystal": "The start is a measured structure (at 293 K, Weismann et al., 2011, doi:10.1021/om200372j; COD 4064866). As it's used here, it's in P-1 and is made of molecules, with 1 C28H46Ni in a primitive cell.", "method": "Plane-wave PAW DFT in VASP 6.6.1, at 520 eV, without spin–orbit coupling. rev-vdW-DF2 relaxed the crystal, with its cell and in its starting symmetry unless a mode at Γ proved clearly unstable, and the free molecule. r²SCAN-D4, r²SCAN+rVV10 and, in all but the dearest crystals, PBE0-D4 are single points on those structures. The compound is taken to stay this crystal and to evaporate whole: melting, other crystal forms, the loss of a ligand and decomposition weren't calculated, so a value doesn't show that it can be sublimed. Each molecule is in a cube that keeps it over 9 Å from its images, with a dipole correction. The crystal's k-mesh is 2×2×2 for its energies, in a primitive cell of 8.7×9.0×9.1 Å. PBE0's exact exchange is cut off at 7 Å in both phases. No larger or smaller molecule was tried in the vapour. Every method shares rev-vdW-DF2's harmonic vibrations. The crystal has no thermal expansion or disorder, which overstates the entropy of sublimation and the pressure. The gas is ideal, with one conformer and any mirror image. Above its melting point the real pressure is the liquid's, which is lower. The vibrations come from finite differences, of 0.015 Å in the gas and 0.015 Å in the crystal, in a cell of 225 atoms at one k-point, with Phonopy and no dipole–dipole correction. Imaginary modes count as real, and none as under 8 cm⁻¹. By our own approximation, each group that can turn has a weak further spring, so that its entropy tends to a free rotor's and doesn't grow without limit.", "known_errors": ["In a check against measurements, rev-vdW-DF2 met our marks for enthalpies and temperatures, but missed our mark for changes between like compounds. They're mostly halides, carbonyls, cyclopentadienyls and β-diketonates, with no amide or alkoxide. Some vibrations, single points and gases' shapes were redone after its first scores.", "On 69 measured crystals the enthalpy's mean error was 13% in rev-vdW-DF2, 13% in r²SCAN-D4, 19% in r²SCAN+rVV10 and 11% in PBE0-D4, with biases of +8%, +3%, +17% and +3%. Part of that is the measurements', as two of one compound differ by 13% on average, in the 39 that have several. In rev-vdW-DF2 the change between 92 like pairs was off by 14 kJ/mol (81% of its mean size), with the right sign in 40 of the 53 changes of 10 kJ/mol or more.", "On 29, the kelvins at which a measured pressure is reached were off by 8%, 12%, 8% and 12%, in that order of methods, and the pressures by a mean 1.0, 1.6, 1.0 and 1.7 powers of ten. For the 16 metal-organics, hypothetical packings included, log10 of the calculated pressure over the measured one averaged +1.2, +1.9, +0.1 and +2.4, and 9 M(acac)3's entropies of sublimation were 12 to 20% too high, which r²SCAN+rVV10's high enthalpies offset.", "Hypothetical packings were off by 24% in 25 enthalpies and 15% in 6 temperatures, in rev-vdW-DF2. The worst temperature, ZrBr4's, was off by -44%.", "A second DFT program, our DFT code, repeated 44 early crystals' static energies on the same structures. It differed by a mean 1.5% in r²SCAN+rVV10, but was always lower in rev-vdW-DF2: by 4 to 7% for compounds with carbon, and by up to 18% for halides.", "In small crystals, 680 eV (six tested) or finer grids (five) moved the static energies by 0.6% at most. Another 3 Å on the least vacuum and the mesh's least repeat (eleven) moved them by up to 0.3%, or 2% in SbI3. A larger cell for the vibrations moved six crystals' entropies by up to 1.6%, and their lowest optical modes by up to 7%, but in 39 whose first cell had forces of over 0.04 eV/Å it moved the entropy by up to 6%, and in 17 of those a low mode by 10 to 58%. ", "For a random 30 early molecules of over 35 atoms, a longer search of the gas's shapes, from another seed, gained at most 0.6 kJ/mol (0.3% of the static energy). "], "spin": {"net_unpaired_electrons": "2", "about": "The lowest that was found in r²SCAN, for the molecule in its starting shape. It's held in both phases, with the crystal's molecules parallel.", "others_in_kJ_per_mol_above_it": {"0": 91}}, "sublimation": [{"change": "Ni(C14H23)2, crystal → Ni(C14H23)2, gas", "static_energy_kJ_per_mol": {"rev-vdW-DF2": 149.2, "r²SCAN-D4": 125.4, "r²SCAN+rVV10": 151.9, "PBE0-D4": 116.4, "range": "35.5 kJ/mol, 26% of their mean size"}, "enthalpy_at_298_K_kJ_per_mol": {"rev-vdW-DF2": 146.2, "r²SCAN-D4": 122.4, "r²SCAN+rVV10": 148.9, "PBE0-D4": 113.4, "range": "35.5 kJ/mol, 27% of their mean size"}, "entropy_at_298_K_and_1_bar_J_per_mol_K": 245, "zero_point_change_kJ_per_mol": -3.0}], "vapour_pressure_over_the_crystal": {"°C": [25, 175, 225, 275], "log10_Pa": {"r²SCAN-D4": [-3.6, 3.5, 4.9, 6.0], "r²SCAN+rVV10": [-8.3, 0.4, 2.1, 3.5], "PBE0-D4": [-2.1, 4.5, 5.8, 6.9]}, "K_at_which_it_is_133_Pa_(1_Torr)": {"rev-vdW-DF2": 489, "r²SCAN-D4": 409, "r²SCAN+rVV10": 498, "PBE0-D4": 378, "range": "120 K, 27% of their mean size"}}, "parts_of_the_first_static_energy_kJ_per_mol": {"parting_the_rigid_molecules_in_rev-vdW-DF2": 160.1, "their_relaxing_in_the_gas_in_rev-vdW-DF2": -10.9, "the_D4_term_of_r²SCAN-D4": 94.8, "the_D4_term_of_PBE0-D4": 147.4}, "in_rev-vdW-DF2": {"mean_bonds_Å": {"measured": {"Ni–C": 2.194}, "relaxed_crystal": {"Ni–C": 2.184}, "gas": {"Ni–C": 2.186}}, "crystal": {"density_g_per_cm3": 1.207, "short_contacts_between_molecules_Å": {"C···H": 2.81, "H···H": 2.3, "C···C": 3.69}, "lowest_optical_modes_at_Γ_cm-1": "30 38 45 56 75 77 79 82 86 89 99 108", "space_group": "P-1", "hall_symbol": "-P 1", "cell_Å_and_degrees": [8.69, 8.956, 9.102, 79.489, 79.175, 61.395], "fractional_sites": "Ni 0.0000 0.0000 0.0000; C 0.6877 0.4621 0.7330; C 0.4937 0.3206 0.8251; C 0.2090 0.2001 0.1591; C 0.9324 0.3804 0.3186; C 0.6625 0.1220 0.4606; C 0.7755 0.8512 0.3410; C 0.6827 0.2968 0.8089; C 0.0360 0.2108 0.2472; C 0.8086 0.0022 0.3510; C 0.8830 0.2759 0.0046; C 0.7197 0.1303 0.0798; C 0.7571 0.2389 0.9585; C 0.9225 0.1919 0.1528; C 0.8205 0.1003 0.1996; H 0.6058 0.5675 0.8038; H 0.6344 0.4996 0.6239; H 0.8228 0.4479 0.7117; H 0.4841 0.2035 0.8761; H 0.4458 0.3553 0.7139; H 0.4039 0.4243 0.8957; H 0.2877 0.0778 0.1104; H 0.2887 0.2126 0.2327; H 0.1836 0.3042 0.0662; H 0.8981 0.4895 0.2301; H 0.8082 0.3913 0.3845; H 0.0110 0.3923 0.3937; H 0.6850 0.2296 0.4739; H 0.6544 0.0524 0.5727; H 0.5335 0.1758 0.4181; H 0.6474 0.8958 0.2997; H 0.7720 0.7794 0.4526; H 0.8789 0.7630 0.2639; H 0.7656 0.1957 0.7331; H 0.0694 0.1052 0.3395; H 0.9361 0.9506 0.3969; H 0.9396 0.3559 0.9384; H 0.6293 0.0777 0.0816"}, "gas": {"Ni(C14H23)2": {"search": "The learned potential OrbMol-v2 relaxed 72 shaken starts, with any groups turned, and no other isomer tried. DFT relaxed the shape that it has in the crystal's start, and the potential's lowest. The second ended lower, by 4.1 kJ/mol.", "ligand_atoms_at_bonding_distance": "Ni has 10 C", "dipole_D_in_r²SCAN": 0.13, "symmetry_within_0.3_Å": {"symmetry_number": 2, "is_chiral": true}, "lowest_modes_cm-1": "32 41 48 62 63 69 72 76 80 85 87 93", "structure_Å": "Ni -0.045 0.005 0.047; C 1.768 3.440 0.408; C 1.995 3.033 2.887; C -3.300 -2.878 -1.530; C -0.876 -3.546 -1.336; C 2.795 -1.979 -1.309; C 3.946 -2.207 0.913; C 1.109 -2.937 3.422; C -1.226 -2.119 2.978; C -2.660 2.582 1.061; C -3.112 3.176 -1.339; C -0.834 1.837 -4.149; C 1.398 1.479 -3.049; C 1.203 2.684 1.613; C -1.960 -2.594 -0.825; C 2.581 -2.111 0.204; C 0.162 -2.338 2.365; C -2.089 2.568 -0.362; C -0.079 1.813 -2.804; C 2.038 0.415 0.571; C 0.383 0.265 2.153; C -2.184 -0.051 -0.281; C -0.707 -0.573 -1.955; C 1.187 1.191 1.416; C -1.595 -1.142 -0.993; C 1.778 -0.978 0.790; C 0.737 -1.073 1.779; C -1.677 1.185 -0.802; C -0.754 0.856 -1.855; H 1.217 3.201 -0.513; H 2.828 3.184 0.245; H 1.713 4.527 0.572; H 1.977 4.119 3.076; H 3.046 2.719 2.781; H 1.578 2.522 3.767; H -3.207 -2.700 -2.614; H -3.610 -3.925 -1.378; H -4.097 -2.222 -1.148; H 0.091 -3.357 -0.846; H -1.160 -4.593 -1.147; H -0.733 -3.434 -2.423; H 3.348 -1.056 -1.548; H 1.837 -1.943 -1.846; H 3.382 -2.828 -1.693; H 4.546 -1.307 0.702; H 3.834 -2.282 2.005; H 4.512 -3.085 0.560; H 1.273 -2.216 4.239; H 2.089 -3.190 2.992; H 0.679 -3.855 3.854; H -1.917 -1.652 2.261; H -1.165 -1.466 3.864; H -1.659 -3.078 3.305; H -2.855 3.615 1.388; H -3.616 2.035 1.105; H -1.970 2.114 1.779; H -4.013 2.543 -1.391; H -2.702 3.263 -2.355; H -3.417 4.181 -1.007; H -1.904 2.052 -4.011; H -0.409 2.596 -4.824; H -0.754 0.855 -4.644; H 1.505 0.478 -3.497; H 1.849 2.205 -3.744; H 1.970 1.490 -2.111; H 0.160 3.018 1.770; H -2.107 -2.787 0.254; H 2.033 -3.053 0.393; H 0.061 -3.080 1.550; H -1.191 3.215 -0.375; H -0.135 2.827 -2.366; H 2.782 0.813 -0.116; H -0.387 0.541 2.872; H -2.894 -0.150 0.539; H -0.104 -1.132 -2.669"}}}, "run_times": ["r²SCAN single point on a molecule, to choose its spin, in VASP, 2 runs (75 atoms): 113 to 135 s each on 32 vCPUs (AMD EPYC, Intel Xeon).", "rev-vdW-DF2 relaxation of a crystal and its cell in VASP (75 atoms): 1,489 s on 16 vCPUs (AMD EPYC).", "rev-vdW-DF2 force constants of a crystal by finite differences in VASP, 9 runs (225 atoms): 2,055 to 3,209 s each on 32 vCPUs (AMD EPYC, Intel Xeon).", "phonons and free energies from the force constants, in Phonopy (75 atoms): 3 s on 4 vCPUs (Intel Xeon).", "single points on a crystal, up to r²SCAN+rVV10, in VASP (75 atoms): 461 s on 16 vCPUs (AMD EPYC).", "single points on a crystal, up to PBE0, in VASP (75 atoms): 3,821 s on 16 vCPUs (Intel Xeon).", "rev-vdW-DF2 single point on a molecule in its crystal's shape, in VASP (75 atoms): 224 s on 32 vCPUs (Intel Xeon).", "a search of a molecule's shapes, with the learned potential OrbMol-v2 (75 atoms): 1,023 s on 8 vCPUs (AMD EPYC).", "rev-vdW-DF2 relaxation of a molecule in VASP, 2 runs (75 atoms): 1,715 to 2,761 s each on 32 vCPUs (AMD EPYC, Intel Xeon).", "rev-vdW-DF2 force constants of a molecule by finite differences in VASP, 9 runs (75 atoms): 1,911 to 2,798 s each on 32 vCPUs (AMD EPYC, Intel Xeon).", "single points on a molecule, up to r²SCAN+rVV10, in VASP (75 atoms): 957 s on 32 vCPUs (AMD EPYC).", "single points on a molecule, up to PBE0, in VASP (75 atoms): 1,512 s on 32 vCPUs (AMD EPYC)."]}